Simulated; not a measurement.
{"formula": "SrNH", "space_group": "Pnma", "property": "point defect", "of": {"defect": "N vacancy"}, "method": {"name": "HSE06 supercell at one k-point, with the atoms held where r²SCAN left them after a search in PBEsol, and corrected for its size", "program": "VASP 6.6.1, with our DFT code for the band gap and the permittivities, and pydefect 0.10.1 for the correction", "known_error": "Seven anion vacancies' levels were 0.5 eV from measured ones on average."}, "notes": ["Charges from +3 to +1 were calculated, in a supercell of 72 atoms whose images lie 10.2 Å apart. There, at one mean-value k-point, away from Γ, VASP relaxed four defect structures with PBEsol, and then, with r²SCAN, the best at each charge that the defect held. A relaxation stops, often at its first step in the second functional, once it is predicted to gain under 4 meV more in the first or 8 meV in the second, and that gain is counted. One that runs out of steps may have up to 50 meV left. The size correction (after Kumagai and Oba) uses a static permittivity of 18 to 45 by axis.", "VASP then ran HSE06 on one of the defect's structures and on the perfect cell, with the atoms held. Those are the states that were stable in r²SCAN or might become so, and the hybrid hasn't tested any other charge. The valence-band top is the perfect cell's highest level, moved by r²SCAN's step from its k-point to the true top, and the gap of 3.2 eV is HSE06's by our DFT code.", "The remaining notes are on the crystal's structure and ground state.", "The gap in r²SCAN is typically 20 to 30% too narrow, by our tests."], "caution": "Some of these results are doubtful; see the notes after them.", "structure": {"cell": {"a": 7.535, "b": 3.945, "c": 5.6}, "sites": [["Sr", "4c", 0.1472, 0.25, 0.1918], ["N", "4c", 0.1156, 0.25, 0.7371], ["H", "4c", 0.018, 0.25, 0.6084]], "relaxed_in": "r²SCAN", "starting_structure": "a calculated one from the Materials Project"}, "values": {"host_band_gap_eV": 3.17, "stable_charges": [1, 0], "further_charges_may_be_stable": true, "transition_levels": [{"charges": "+1/0", "above_valence_band_eV": null, "below_conduction_band_eV": null}]}, "ground_state": {"method": "r²SCAN", "program": "our DFT code", "energy_above_hull_meV_per_atom": 0, "magnetic_order": "none"}, "notes_on_the_results": {"notes": ["As the Fermi level rises through the gap, the defect's charge goes from +1 to 0. (+1/0) isn't settled: at a charge of 0, the search for a trapped electron found only one that has at most a quarter of its orbital on any one atom, and whose depth this method can't give. It isn't known whether the defect can turn negative.", "Counting from the valence-band top, the study from r²SCAN's energies, in the same gap, has (+1/0) not settled.", "At a charge of +1, one H atom nearby moves 1.1 Å, into the empty site, and then has 6 Sr at 2.75 to 3.04 Å and 3 H at 2.98 to 3.09 Å.", "At a charge of +1 it has in effect become H on N's site beside a vacancy of H. No barrier to that change was calculated, so a plain vacancy may persist, with other levels. Only the nearest neighbours are listed, so longer bonds may be left out.", "HSE06 often makes so wide a gap too narrow, by a few tenths of an eV or, in the widest, by over 2 eV, so levels may lie further from one edge or both than is given, and one just inside the true gap may be missed.", "The remaining notes are on the crystal's structure and ground state.", "Learned potentials relaxed some other structures of this formula and put them higher, and DFT didn't calculate them, so one may still be lower."]}, "run_times": {"this_property": ["Our DFT code, r²SCAN single point (12 atoms, 48 k-points): 6 s on 4 vCPUs (Intel Xeon).", "Our DFT code, HSE06 single point with band energies (12 atoms, 64 k-points, bands at 1 k-point): 32 s on 16 vCPUs (AMD EPYC).", "Our DFT code, r²SCAN single point with band energies (12 atoms, 108 k-points, bands at 4 k-points): 8 s on 4 vCPUs (Intel Xeon).", "Our DFT code, r²SCAN DFPT Γ-point phonons, permittivity and Born charges with their ground state (12 atoms, 96 k-points, further k-points of its own for the field's response): 24 s on 16 vCPUs (AMD EPYC).", "pydefect, finite-size charge corrections, 9 runs: 2 to 5 s each on 4 vCPUs, summing to 24 s.", "Its runs, timed or not, include those on the perfect crystal, and the semilocal search for the defect's structures."]}}